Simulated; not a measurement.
{"material": "amorphous SiO₂/largely crystalline HfO₂ with an oxide layer of Pr, at 3.6×10¹⁴ cations/cm²", "family": "thinner and thicker dipole layers between amorphous silica and largely crystalline hafnia", "design": {"dopant": "Pr", "codopant": null, "share": 50, "cations": 4}, "added_cations_1e14_per_cm2": {"Pr": 3.63}, "method": "Learned potentials made this structure. NEP89 quenched the two films, and PET-MAD relaxed them, and then, with every mass set to 25 u, melted the middle of the stack at 5000 K, held it at 3200 K for 4.5 ps, cooled it to 1400 K in 9 ps and then to 100 K, and relaxed it. r²SCAN in our DFT code at 500 eV (PAW, Γ point, dipole correction) then relaxed it for up to 12 steps, towards 0.12 eV/Å. Atoms tagged 0 stayed where the potentials put them, and those tagged 2 moved as one body. The undoped stacks' and crystalline oxides' values were calculated beforehand in our DFT code, with the same PAW files. A threshold shift is the vacuum step of a blank, which is the same stack with a layer of HfO₂, less this stack's. The learned potential is poor for open 4f shells, so it melted La in place of Pr, and only the DFT relaxation tells the two apart. There Pr is trivalent, with its 4f electrons held in the core, so their levels are left out of the gap. The blank's layer has as many cations as this one. What HSE06 adds to the blank is taken from a blank with eight. No cell was tested for whether bonds still join the silica to the hafnia.", "check_against_measurements": "At this dose the method failed its check. With La, Al and Y, mean shifts from the blank were 0.165 V off, where predicting no shift gives 0.166, though the three came out in the measured order. From the stack with no layer, which wasn't the check's zero, they were 0.05 V off. The measured values were interpolated or scaled from other doses, and the other elements and quantities are unchecked at this one. No measured shift was compared for Pr.", "limits": "There is no silicon channel, gate metal or fixed charge, and the layer was put at the interface by hand. The potentials have no explicit long-range electrostatics. PET-MAD's energies favour large dipoles more than r²SCAN's do, so it probably exaggerates differences between layers. The slab's free faces can set its gap. The melt's height is fixed by an assumed volume for each oxide, which the added thickness mostly repeats.", "note": "This is one small glass. Its step scatters from glass to glass by 0.6 to 1.2 V, depending on the layer, so only the mean of many is a prediction. A state's shares are as our DFT code divides it among the atoms, and another division would give other shares.", "caution": "Some of these results are doubtful; see the notes after them.", "zero_of_the_shifts": "The blank only adds HfO₂ to HfO₂, which should shift nothing, yet its vacuum step lies 0.21 ± 0.05 V from that of the stack with no layer, for an unknown cause. So the zero of these shifts is unsure by about that much, and those from the blank were mostly more negative than the measured ones.", "threshold_shift_of_all_cells_V": {"mean": -0.309, "standard_error": 0.072, "cells": 127, "mean_from_the_stack_with_no_layer": -0.095}, "r2SCAN": {"vacuum_step_hafnia_less_silica_eV": -0.987, "slab_gap_eV": 4.105, "highest_filled_state_shares": {"Si": 0.01, "O": 0.95, "Hf": 0.02, "Pr": 0.02}, "lowest_empty_state_shares": {"Si": 0.0, "O": 0.39, "Hf": 0.6, "Pr": 0.0}, "threshold_shift_V": -0.876, "largest_force_left_eV_per_angstrom": 0.044, "dopants": {"Pr": {"effective_coordination_number": 4.31, "oxygen_bond_angstrom": 2.351, "share_of_its_oxygens_on_Si": 0.56, "share_of_its_oxygens_on_Hf": 0.61}}, "Si_O_Si_bridges": 43, "oxygens_on_one_Si": 10, "O_O_bonds": 0}, "structure_from_the_learned_potentials": {"cell_angstrom": [10.5, 10.5, 28.0], "elements": "Si O Si O O O O O O Si O O O O Si Si O Si O Si O O O O Si O Si Si O O Si O O Si Si Si O O O Si O Si O O O Si Si Si Si O O O O O O O O O O O Si Si O O Si O O Si O O O O Hf O O O O O O O O O O O Hf Hf Hf O Hf O O O O O Hf Hf O O Hf O Hf O O O Hf O O O O Hf Hf O O Hf O O O O Hf Hf O O Hf Hf O O Hf O O Hf O O O Hf Hf O O O Hf O Hf O Hf O O O Pr O Pr O Pr O Pr O", "tags": "1110101011001010111000011000011000001001101011011110011011100010000111001111212221121112122211122121222212112221222121112112111221111221122122221111111111", "positions_angstrom": [[1.176, 0.835, 14.427], [9.276, 1.738, 12.416], [4.87, 3.11, 13.694], [9.895, 1.526, 6.175], [8.289, 5.06, 12.624], [2.95, 8.216, 5.453], [5.388, 1.861, 14.583], [3.954, 6.67, 8.878], [7.641, 7.986, 11.333], [10.235, 0.616, 11.861], [7.539, 0.433, 5.406], [5.524, 9.154, 5.378], [0.37, 2.156, 14.827], [8.316, 4.594, 7.818], [7.896, 9.622, 11.454], [4.426, 3.384, 8.701], [2.541, 4.817, 11.822], [7.163, 4.809, 8.933], [1.949, 2.573, 10.499], [0.412, 2.685, 6.718], [1.203, 8.597, 7.364], [1.874, 0.763, 8.342], [1.94, 2.366, 6.302], [7.046, 6.414, 9.242], [6.436, 7.165, 10.561], [10.326, 4.081, 6.153], [7.068, 9.426, 5.848], [8.041, 10.284, 8.448], [0.317, 2.795, 8.347], [5.41, 8.33, 10.062], [3.097, 3.363, 11.332], [9.375, 7.399, 7.398], [2.1, 6.208, 6.947], [9.219, 7.242, 5.781], [4.06, 9.236, 6.107], [2.875, 1.327, 7.152], [4.432, 4.286, 14.712], [3.12, 4.274, 8.372], [8.546, 5.795, 5.456], [6.966, 4.639, 11.84], [0.677, 5.429, 13.776], [1.636, 7.568, 6.174], [7.089, 10.334, 12.621], [5.764, 4.244, 8.347], [7.394, 4.063, 10.362], [1.952, 5.917, 12.899], [8.265, 1.59, 6.283], [4.1, 8.234, 9.128], [1.442, 7.525, 10.311], [4.388, 3.277, 10.322], [7.647, 10.242, 9.988], [0.289, 7.352, 5.248], [3.415, 0.221, 6.108], [9.546, 0.892, 17.079], [3.664, 2.681, 12.681], [9.588, 9.929, 8.112], [5.99, 5.949, 11.55], [1.267, 7.186, 11.894], [9.48, 9.632, 11.879], [7.849, 1.303, 7.862], [10.303, 8.498, 8.162], [2.657, 5.803, 8.422], [1.542, 6.11, 9.531], [7.112, 9.356, 7.48], [8.732, 4.411, 6.274], [4.313, 8.902, 7.659], [8.168, 8.371, 5.247], [1.063, 1.771, 9.386], [6.193, 3.537, 12.788], [0.079, 8.17, 9.727], [4.19, 2.051, 7.798], [7.878, 3.098, 5.782], [4.228, 0.823, 16.006], [0.709, 9.972, 15.242], [3.463, 2.767, 16.994], [4.734, 9.557, 15.275], [0.789, 4.269, 22.752], [4.333, 1.222, 19.144], [4.291, 4.27, 22.752], [0.79, 9.518, 22.753], [9.542, 1.86, 20.743], [5.956, 5.988, 16.889], [2.525, 0.325, 17.223], [7.791, 9.517, 22.752], [7.768, 10.148, 17.219], [4.339, 4.636, 16.653], [5.756, 7.196, 18.556], [4.292, 9.518, 22.753], [2.583, 6.807, 18.529], [6.041, 9.835, 20.933], [6.039, 1.862, 20.743], [9.542, 9.835, 20.932], [6.743, 8.591, 17.677], [1.139, 8.079, 17.829], [2.474, 1.842, 18.544], [2.54, 8.368, 22.324], [4.287, 7.078, 22.69], [0.764, 5.917, 19.167], [9.542, 3.118, 22.325], [9.455, 5.91, 16.942], [4.291, 5.703, 21.222], [7.793, 4.269, 22.753], [7.793, 7.076, 22.693], [4.292, 1.828, 22.7], [9.719, 7.068, 18.522], [2.54, 4.587, 20.934], [2.583, 5.571, 16.904], [2.735, 8.539, 10.041], [9.542, 4.582, 20.93], [6.041, 3.118, 22.326], [9.542, 8.367, 22.324], [7.784, 0.742, 19.077], [0.791, 7.076, 22.697], [4.292, 0.456, 21.227], [2.535, 7.114, 20.739], [4.283, 5.634, 19.069], [0.792, 1.827, 22.699], [5.066, 8.582, 12.798], [7.665, 4.799, 17.264], [6.407, 9.123, 14.145], [2.543, 1.865, 20.745], [6.034, 0.855, 17.103], [9.642, 2.073, 18.665], [2.541, 3.12, 22.328], [0.768, 0.608, 19.091], [7.613, 7.625, 14.376], [0.622, 9.925, 17.258], [6.042, 4.586, 20.935], [6.042, 7.111, 20.741], [6.167, 2.049, 18.673], [7.809, 6.123, 18.997], [5.911, 3.594, 17.461], [8.558, 3.755, 15.804], [7.792, 0.453, 21.226], [0.79, 5.705, 21.223], [9.347, 8.938, 17.834], [2.975, 6.74, 13.771], [7.791, 1.826, 22.695], [0.792, 0.455, 21.226], [2.789, 0.86, 14.573], [7.793, 5.702, 21.224], [9.544, 7.111, 20.741], [6.041, 8.368, 22.323], [2.542, 9.839, 20.936], [7.702, 10.382, 15.243], [1.05, 0.396, 12.812], [8.104, 2.011, 14.296], [0.119, 0.847, 10.298], [3.13, 8.972, 13.458], [0.793, 3.06, 18.113], [0.521, 4.276, 15.935], [4.04, 8.138, 18.38], [9.269, 6.935, 13.214], [8.081, 3.32, 18.63]]}, "structure_after_r2SCAN": {"cell_angstrom": [10.5, 10.5, 28.0], "elements": "Si O Si O O O O O O Si O O O O Si Si O Si O Si O O O O Si O Si Si O O Si O O Si Si Si O O O Si O Si O O O Si Si Si Si O O O O O O O O O O O Si Si O O Si O O Si O O O O Hf O O O O O O O O O O O Hf Hf Hf O Hf O O O O O Hf Hf O O Hf O Hf O O O Hf O O O O Hf Hf O O Hf O O O O Hf Hf O O Hf Hf O O Hf O O Hf O O O Hf Hf O O O Hf O Hf O Hf O O O Pr O Pr O Pr O Pr O", "tags": "1110101011001010111000011000011000001001101011011110011011100010000111001111212221121112122211122121222212112221222121112112111221111221122122221111111111", "positions_angstrom": [[1.268, 0.773, 14.342], [9.322, 1.686, 12.384], [4.916, 3.059, 13.643], [9.895, 1.526, 6.175], [8.314, 5.04, 12.566], [2.95, 8.216, 5.453], [5.443, 1.8, 14.514], [3.954, 6.67, 8.878], [7.67, 7.954, 11.3], [10.269, 0.562, 11.83], [7.539, 0.433, 5.406], [5.524, 9.154, 5.378], [0.521, 2.116, 14.754], [8.316, 4.594, 7.818], [7.914, 9.591, 11.44], [4.426, 3.384, 8.701], [2.55, 4.802, 11.798], [7.164, 4.8, 8.93], [1.938, 2.556, 10.502], [0.412, 2.685, 6.718], [1.203, 8.597, 7.364], [1.874, 0.763, 8.342], [1.94, 2.366, 6.302], [7.051, 6.402, 9.241], [6.435, 7.142, 10.563], [10.326, 4.081, 6.153], [7.068, 9.426, 5.848], [8.041, 10.284, 8.448], [0.317, 2.795, 8.347], [5.432, 8.318, 10.041], [3.097, 3.34, 11.322], [9.375, 7.399, 7.398], [2.1, 6.208, 6.947], [9.219, 7.242, 5.781], [4.06, 9.236, 6.107], [2.875, 1.327, 7.152], [4.502, 4.241, 14.651], [3.12, 4.274, 8.372], [8.546, 5.795, 5.456], [6.989, 4.608, 11.81], [0.669, 5.429, 13.711], [1.636, 7.568, 6.174], [7.108, 10.293, 12.608], [5.764, 4.244, 8.347], [7.408, 4.027, 10.335], [1.971, 5.9, 12.873], [8.265, 1.59, 6.283], [4.116, 8.231, 9.122], [1.46, 7.541, 10.299], [4.384, 3.256, 10.314], [7.654, 10.234, 9.986], [0.289, 7.352, 5.248], [3.415, 0.221, 6.108], [9.603, 0.821, 16.965], [3.677, 2.655, 12.662], [9.588, 9.929, 8.112], [5.99, 5.906, 11.526], [1.32, 7.205, 11.889], [9.502, 9.58, 11.856], [7.849, 1.303, 7.862], [10.303, 8.498, 8.162], [2.657, 5.803, 8.422], [1.544, 6.12, 9.529], [7.112, 9.356, 7.48], [8.732, 4.411, 6.274], [4.313, 8.902, 7.659], [8.168, 8.371, 5.247], [1.058, 1.761, 9.384], [6.241, 3.474, 12.738], [0.087, 8.168, 9.726], [4.19, 2.051, 7.798], [7.878, 3.098, 5.782], [4.289, 0.745, 15.948], [0.789, 9.908, 15.149], [3.523, 2.697, 16.9], [4.767, 9.459, 15.235], [0.843, 4.21, 22.633], [4.387, 1.149, 19.022], [4.344, 4.211, 22.633], [0.844, 9.46, 22.634], [9.596, 1.801, 20.624], [6.009, 5.92, 16.768], [2.577, 0.264, 17.122], [7.844, 9.458, 22.633], [7.834, 10.076, 17.139], [4.381, 4.584, 16.591], [5.81, 7.122, 18.43], [4.345, 9.459, 22.634], [2.616, 6.736, 18.401], [6.095, 9.776, 20.814], [6.093, 1.803, 20.624], [9.595, 9.776, 20.813], [6.808, 8.509, 17.557], [1.192, 8.002, 17.688], [2.524, 1.782, 18.432], [2.593, 8.309, 22.204], [4.341, 7.019, 22.571], [0.813, 5.855, 19.056], [9.595, 3.059, 22.206], [9.516, 5.816, 16.846], [4.345, 5.644, 21.103], [7.846, 4.21, 22.634], [7.847, 7.017, 22.574], [4.346, 1.769, 22.581], [9.765, 6.993, 18.409], [2.594, 4.528, 20.815], [2.593, 5.48, 16.789], [2.745, 8.547, 10.022], [9.595, 4.523, 20.811], [6.095, 3.059, 22.207], [9.595, 8.308, 22.205], [7.844, 0.674, 18.971], [0.844, 7.017, 22.578], [4.346, 0.397, 21.108], [2.589, 7.055, 20.62], [4.321, 5.543, 18.928], [0.845, 1.768, 22.58], [5.151, 8.486, 12.745], [7.716, 4.72, 17.153], [6.453, 9.026, 14.116], [2.596, 1.806, 20.626], [6.1, 0.798, 17.006], [9.698, 2.006, 18.545], [2.594, 3.061, 22.208], [0.818, 0.545, 18.976], [7.718, 7.59, 14.33], [0.676, 9.858, 17.161], [6.096, 4.526, 20.816], [6.095, 7.052, 20.622], [6.23, 1.986, 18.567], [7.86, 6.046, 18.884], [5.957, 3.539, 17.384], [8.601, 3.645, 15.718], [7.846, 0.394, 21.106], [0.844, 5.646, 21.104], [9.411, 8.868, 17.737], [2.998, 6.668, 13.781], [7.844, 1.767, 22.576], [0.846, 0.396, 21.107], [2.886, 0.747, 14.467], [7.847, 5.643, 21.104], [9.598, 7.052, 20.622], [6.094, 8.309, 22.204], [2.596, 9.78, 20.817], [7.729, 10.328, 15.176], [1.112, 0.322, 12.734], [8.069, 1.922, 14.222], [0.133, 0.795, 10.265], [3.192, 8.898, 13.48], [0.84, 2.994, 17.99], [0.543, 4.218, 15.844], [4.094, 8.048, 18.255], [9.334, 6.918, 13.054], [8.138, 3.248, 18.52]]}, "notes_on_the_results": {"known_limit": "Where our DFT code holds a lanthanide's 4f shell in the core, it uses pslibrary's PAW files with an added f projector. That projector was set by agreement with VASP, so a repeat in VASP isn't wholly independent. "}, "run_times": ["melt and quench of 2 cells with the learned potential PET-MAD, 64 runs (154 atoms): 2,975 to 7,373 s each on 4 vCPUs (AMD EPYC, Intel Xeon).", "r²SCAN relaxation in our DFT code, 128 runs (154 atoms): 126 to 710 s each on 16 vCPUs (AMD EPYC, Intel Xeon).", "HSE06 single point in our DFT code, 4 runs (154 atoms): 412 to 942 s each on 16 vCPUs (AMD EPYC, Intel Xeon)."]}